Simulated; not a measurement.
{"formula": "SrPt2SnSb", "space_group": "P2_1/m", "property": "relaxed structure and formation energy", "method": {"name": "r²SCAN", "program": "our DFT code", "known_error": "On compounds other than oxides and halides in our tests, it missed measured formation enthalpies by 0.06 eV per atom and volumes by 1.6% on average. Its competing phases and elements may have used any of our builds. Put on one zero, their energies agreed within 0.13 meV per atom in nine of ten, but about one magnetic run in fifty ended in another state."}, "notes": ["A learned potential took the relaxation's first steps, and DFT finished it. No distortion of lower symmetry was looked for, except any that an order of spins or orbitals brings, so the crystal may be unstable against one.", "The values with spin–orbit coupling rest on a further run, with no atom moved. All the others leave it out. In our tests on six compounds, our DFT code and VASP differed by 0.01 eV per atom on average in the coupling's effect on the formation energy.", "The hull is built from a list of measured and predicted phases of these elements, in the same method. Most of those were relaxed by a learned potential and then loosely by DFT, which in a few left the potential's cell as it was.", "In our tests the cohesive energies of 22 transition metals missed by 0.4 eV per atom on average, and a compound carries its elements' errors in proportion.", "The states at the Fermi level are averaged over about 0.1 eV.", "A label such as Pt1 counts that element's sites, in the structure's order.", "The formation energy is relative to fcc Sr (ferromagnetic in r²SCAN, unlike the real metal; the moments lower that metal by about 8 meV per Sr atom), fcc Pt, grey Sn and rhombohedral Sb.", "Our list of phases has no other structure of this formula, so none was compared.", "r²SCAN puts grey tin, the reference for Sn, about 0.1 eV per atom too far below white tin, the metal (against the real difference in Mehl et al., arXiv:2010.07168). So a metal's formation energy can be about 0.1 eV too high for each Sn atom, as our fit to measured intermetallics also finds, with a wide scatter. That changes its energy above the hull only where elemental Sn is a competing phase."], "values": {"formation_energy_eV_per_atom": -0.85, "energy_above_hull_meV_per_atom": 46, "cohesive_energy_eV_per_atom": 4.64, "band_gap_eV": 0.0, "states_at_fermi_level_per_eV_per_atom": 0.41, "unenhanced_sommerfeld_coefficient_mJ_per_K2_per_mol_of_atoms": 0.97, "density_g_per_cm3": 10.18, "volume_Å3_per_atom": 23.43, "magnetic_order": "none", "formation_energy_with_spin_orbit_eV_per_atom": -0.82, "band_gap_with_spin_orbit_eV": 0.0, "states_at_fermi_level_with_spin_orbit_per_eV_per_atom": 0.4, "dimensions_of_bonding": 3, "is_polar": false, "nearest_neighbours_Å": {"Pt–Sb": 2.68, "Pt–Sn": 2.69, "Sr–Pt": 3.14}, "neighbours": {"Sr": "9 Pt at 3.14 to 3.87 Å, 4 Sb (2 at 3.45, 1 at 3.50 and 1 at 3.61 Å) and 5 Sn (2 at 3.58, 1 at 3.68 and 2 at 3.77 Å)", "Pt1": "4 Sb (2 at 2.68 and 2 at 2.73 Å), 1 Sn at 2.69 Å and 5 Sr (2 at 3.57, 2 at 3.73 and 1 at 3.78 Å)", "Pt2": "4 Sn (3 at 2.70 and 1 at 2.71 Å), 2 Pt at 2.96 Å and 4 Sr (1 at 3.14, 2 at 3.47 and 1 at 3.87 Å)", "Sn": "5 Pt (1 at 2.69, 3 at 2.70 and 1 at 2.71 Å), 5 Sr (2 at 3.58, 1 at 3.68 and 2 at 3.77 Å) and 2 Sn at 3.73 Å", "Sb": "4 Pt (2 at 2.68 and 2 at 2.73 Å), 4 Sb (2 at 3.38 and 2 at 3.43 Å) and 4 Sr (2 at 3.45, 1 at 3.50 and 1 at 3.61 Å)"}, "lowest_mixture_of_other_formulas": [{"formula": "SrPtSb", "space_group": "I4_1md", "share_of_atoms": 0.6, "formation_energy_eV_per_atom": -1.09, "structure_is_from": "Alexandria"}, {"formula": "PtSn", "space_group": "P6_3/mmc", "share_of_atoms": 0.4, "formation_energy_eV_per_atom": -0.607, "structure_is_from": "the Materials Project"}], "energy_above_that_mixture_meV_per_atom": 46}, "structure": {"cell": {"a": 4.896, "b": 4.732, "c": 10.126, "beta": 93.18}, "sites": [["Sr", "2e", 0.2406, 0.25, 0.2482], ["Pt", "2e", 0.2677, 0.25, 0.6219], ["Pt", "2e", 0.819, 0.25, 0.0024], ["Sn", "2e", 0.3043, 0.25, 0.888], ["Sb", "2e", 0.7542, 0.25, 0.5035]], "relaxed_in": "r²SCAN", "before_relaxation": {"source": "a calculated one from the Open Quantum Materials Database", "space_group": "P2_1/m", "cell": {"a": 4.9, "b": 4.751, "c": 10.285, "beta": 92.99}, "sites": [["Sr", "2e", 0.2375, 0.25, 0.2474], ["Pt", "2e", 0.2659, 0.25, 0.6236], ["Pt", "2e", 0.8168, 0.25, 0.0016], ["Sn", "2e", 0.3031, 0.25, 0.8861], ["Sb", "2e", 0.7532, 0.25, 0.5026]]}}, "notes_on_the_results": {"notes": ["No lower state came from starting with parallel spins."]}, "run_times": {"relaxation_and_ground_state": ["The learned potential PET-MAD, first guess at the structure, which DFT may not use (10 atoms): 14 s on 4 vCPUs (Intel Xeon).", "Our DFT code, r²SCAN single point, 2 runs (10 atoms): 16 s (40 k-points, spin-polarised) and 22 s (144 k-points, light settings) on 4 vCPUs (Intel Xeon).", "Our DFT code, r²SCAN single point, 3 runs (10 atoms): from 5 s (144 k-points, spin-polarised, light settings) to 8 s (384 k-points) on 16 vCPUs (AMD EPYC), summing to 19 s.", "Our DFT code, r²SCAN relaxation, 2 runs (10 atoms, 5 steps): 9 s (160 k-points) and 16 s (384 k-points) on 16 vCPUs (AMD EPYC).", "Our DFT code, r²SCAN single point with band energies (10 atoms, 196 k-points, bands at 289 k-points): 16 s on 16 vCPUs (AMD EPYC).", "Our DFT code, r²SCAN single point with density of states (10 atoms, 72 k-points, 576-point k-mesh for the density of states): 21 s on 16 vCPUs (Intel Xeon).", "Our DFT code, r²SCAN+SOC single point with density of states (10 atoms, 72 k-points, 576-point k-mesh for the density of states): 25 s on 16 vCPUs (AMD EPYC).", "Together these used 32 vCPU-minutes."]}}